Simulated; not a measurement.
{"formula": "Mn2GaO4", "space_group": "P4_122", "property": "orbital make-up of the electronic states", "method": {"name": "r²SCAN+U (U = 1.7 eV on Mn), with Löwdin's projections of the states", "program": "our DFT code", "known_error": "In our tests on eleven compounds of Cr to Ni, VASP's U, which acts on other orbitals than our DFT code's, gave the d states 1 to 9 points more of the valence edge, in one made the lowest empty state another band's, and moved the d states' centre up by up to 0.4 eV and the anion's p down by up to 0.6 in the five where those were compared, while another choice of orbitals often changes a share by 10 to 60% of itself."}, "notes": ["Our DFT code projects the states on free atoms' orbitals, made orthogonal by Löwdin's method, and our own script averages over energy, so counts and shares are approximate.", "A shell's centre is the mean energy of the middle 80% of its filled states, over all its element's atoms, and its marks are the means around their 10% and 90% points. Its count includes its share of the bonds, so a formally empty shell has one too.", "What a shell has below the lowest energy that is counted, as in the 2s bands of N, O and F, is left out, so its count can be short.", "Energies are from the valence-band top, and states are counted down to −12 eV, or −17 for Ga 4s. A shell may have gaps between its marks, so its centre is a mean and needn't be a level. Weight in a distant band can pull a mark far out, and the centre too.", "The U lowers the filled states of the shell that it acts on and raises the empty ones, so these figures depend on its size.", "The shares of the highest filled and the lowest empty state are means over any states that are degenerate with them. Those within 0.3 eV can differ, since a flatter band nearby can outweigh that state.", "The rest of the states lies in shells that aren't named, such as most elements' outer s, or in no orbital, as between the atoms. Most metals' empty p shells aren't projected on, so their neighbours' counts and shares take in part of that weight.", "The remaining notes are on the crystal's structure and ground state.", "In our tests on oxides, the gap in r²SCAN with a U missed measured ones by 0.5 eV on average, and was about as often too wide as too narrow.", "r²SCAN+U can choose the wrong magnetic order, or give one to a crystal that really has none."], "caution": "The crystal's structure or ground state is in some doubt; see the notes after the results.", "values": {"filled_shells": {"Mn 3d": {"electrons_per_atom": 5.0, "centre_eV": -2.96, "lower_mark_eV": -5.6, "upper_mark_eV": -0.6}, "Ga 4s": {"electrons_per_atom": 0.5, "centre_eV": -6.67, "lower_mark_eV": -7.4, "upper_mark_eV": -3.8}, "Ga 4p": {"electrons_per_atom": 0.7, "centre_eV": -4.95, "lower_mark_eV": -6.1, "upper_mark_eV": -2.6}, "O 2p": {"electrons_per_atom": 5.1, "centre_eV": -3.74, "lower_mark_eV": -6.2, "upper_mark_eV": -1.3}}, "shares_within_0.3_eV_of_the_valence_band_top_percent": {"O 2p": 51, "Mn 3d": 44, "Ga 4p": 1, "the rest": 4}, "shares_within_0.3_eV_of_the_conduction_band_bottom_percent": {"Mn 3d": 56, "O 2p": 35, "Ga 4p": 2, "the rest": 7}, "shares_of_the_highest_filled_state_percent": {"O 2p": 55, "Mn 3d": 42, "the rest": 3}, "shares_of_the_lowest_empty_state_percent": {"Mn 3d": 56, "O 2p": 30, "Ga 4p": 3, "the rest": 10}}, "structure": {"cell": {"a": 5.871, "c": 8.943}, "sites": [["Mn", "4a", 0, 0.252, 0], ["Mn", "4c", 0.2482, 0.2482, 0.375], ["Ga", "4b", 0.5, 0.2514, 0], ["O", "8d", 0.0348, 0.2484, 0.7539], ["O", "8d", 0.2499, 0.4774, 0.9815]], "relaxed_in": "r²SCAN+U (U = 1.7 eV on Mn)", "starting_structure": "a calculated one from the Alexandria database"}, "ground_state": {"method": "r²SCAN+U", "program": "our DFT code", "energy_above_hull_meV_per_atom": 20, "magnetic_order": "antiferromagnetic"}, "notes_on_the_results": {"notes": ["The remaining notes are on the crystal's structure and ground state.", "In rougher runs, whose k-points may differ, another magnetic order lies only 2.5 meV per Mn above the one that is given, and has a gap in r²SCAN+U that is about 0.5 eV narrower.", "The electrons with a U may settle in several states, and this is the lowest that a search found in this cell."]}, "run_times": {"this_property": ["Our DFT code, r²SCAN+U single point with density of states (56 atoms, 3×3×3 k-mesh, 7×7×7 k-mesh for the density of states, spin-polarised): 5.6 min on 16 vCPUs (Intel Xeon)."]}}